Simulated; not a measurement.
{"formula": "Rb2CaThTe4", "space_group": "P2/m", "property": "orbital make-up of the electronic states", "method": {"name": "r²SCAN+rVV10, with Löwdin's projections of the states", "program": "our DFT code", "known_error": "In our tests on 61 crystals, our DFT code and VASP agreed within 0.05 eV on a centre and 1 point on a share nine times in ten, but another choice of orbitals often changes a share by 10 to 60% of itself, and typically moves a centre by 0.1 eV, or by 0.3 for an early metal's d and 0.7 for a metal's p."}, "notes": ["Our DFT code projects the states on free atoms' orbitals, made orthogonal by Löwdin's method, and our own script averages over energy, so counts and shares are approximate.", "A shell's centre is the mean energy of the middle 80% of its filled states, over all its element's atoms, and its marks are the means around their 10% and 90% points. Its count includes its share of the bonds, so a formally empty shell has one too.", "Energies are from the valence-band top, and states are counted down to −12 eV, or −17 for Rb 4p, Th 6d, Te 5s and Te 5p. A shell may have gaps between its marks, so its centre is a mean and needn't be a level. Weight in a distant band can pull a mark far out, and the centre too.", "The shares of the highest filled and the lowest empty state are means over any states that are degenerate with them. Those within 0.3 eV can differ, since a flatter band nearby can outweigh that state.", "In reality the 5f states of Th are much changed by spin–orbit coupling and by correlation, which are left out, so their figures are only a rough guide.", "The rest of the states lies in shells that aren't named, such as most elements' outer s, or in no orbital, as between the atoms. Most metals' empty p shells aren't projected on, so their neighbours' counts and shares take in part of that weight.", "The empty d shell of Ca is projected on for the shares, and not for the counts.", "The d shells of Ca and Th are wide enough to take in part of the neighbours' states, so their weight in the filled states can be too high.", "The f shell of Th is empty in the free atom, so its count is mixed in from other states, and its weight in the filled states depends much on the projection.", "r²SCAN puts the empty f levels of Th too low, so their share of the lowest empty states can be too high.", "These states are calculated without spin–orbit coupling, which would split Rb 4p, Te 5p, Th 5f and Th 6d.", "The remaining notes are on the crystal's structure and ground state.", "The gap in r²SCAN+rVV10 is typically 20 to 30% too narrow, by our tests.", "With spin–orbit coupling a gap in r²SCAN+rVV10 is usually too narrow, so it needn't be nearer the real one than the gap without."], "values": {"filled_shells": {"Rb 4p": {"electrons_per_atom": 6.0, "centre_eV": -10.84, "lower_mark_eV": -11.1, "upper_mark_eV": -10.3}, "Th 6d": {"electrons_per_atom": 2.3, "centre_eV": null, "lower_mark_eV": null, "upper_mark_eV": -1.1}, "Th 5f": {"electrons_per_atom": 0.6, "centre_eV": -0.82, "lower_mark_eV": -2.9, "upper_mark_eV": -0.3}, "Te 5s": {"electrons_per_atom": 1.8, "centre_eV": -9.67, "lower_mark_eV": -10.5, "upper_mark_eV": -9.2}, "Te 5p": {"electrons_per_atom": 4.9, "centre_eV": -1.28, "lower_mark_eV": -2.4, "upper_mark_eV": -0.4}}, "shares_within_0.3_eV_of_the_valence_band_top_percent": {"Te 5p": 88, "Th 5f": 6, "Ca 3d": 2, "Th 6d": 1, "the rest": 2}, "shares_within_0.3_eV_of_the_conduction_band_bottom_percent": {"Th 6d": 70, "Te 5p": 7, "Th 5f": 6, "Ca 3d": 2, "Te 5s": 1, "the rest": 14}, "shares_of_the_highest_filled_state_percent": {"Te 5p": 90, "Th 5f": 9, "the rest": 1}, "shares_of_the_lowest_empty_state_percent": {"Th 6d": 72, "Te 5p": 5, "Ca 3d": 4, "the rest": 17}}, "structure": {"cell": {"a": 7.947, "b": 4.639, "c": 8.827, "beta": 107.58}, "sites": [["Rb", "1a", 0, 0, 0], ["Rb", "1e", 0.5, 0.5, 0], ["Ca", "1f", 0, 0.5, 0.5], ["Th", "1g", 0.5, 0, 0.5], ["Te", "2m", 0.2425, 0, 0.7045], ["Te", "2n", 0.2695, 0.5, 0.2932]], "relaxed_in": "r²SCAN+rVV10", "starting_structure": "a calculated one from the Alexandria database"}, "ground_state": {"method": "r²SCAN+rVV10", "program": "our DFT code", "energy_above_hull_meV_per_atom": 0, "magnetic_order": "none"}, "notes_on_the_results": {"notes": ["Part of Th 6d lies far down, among the s bands, which pull its lower mark down to −8.9 eV, and can pull its centre too, which comes out at −2.48 eV, so neither is given as a value.", "The highest energy at which Rb 4p holds most of the states is −10.53 eV, and the next band begins 0.05 eV above that."]}, "run_times": {"this_property": ["Our DFT code, r²SCAN+rVV10 single point with density of states, 2 runs (8 atoms, 72 k-points, 672-point k-mesh for the density of states): 32 to 63 s each on 16 vCPUs.", "Of these, the runs added for the analysis of the shells (methods run: r²SCAN+rVV10) used 8.5 vCPU-minutes.", "Of these, the runs added for the analysis of the band edges (methods run: r²SCAN+rVV10) used 17 vCPU-minutes.", "A calculation may also rest on runs that weren't added for it."]}}